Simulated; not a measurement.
{"formula": "Ni3Rh3Se8", "space_group": "R-3m", "property": "band gap", "method": {"name": "HSE06, without phonons or spin–orbit coupling", "program": "dft", "known_error": "In our tests HSE06 left no gap in two magnets that are measured to have one of about 1 eV or more."}, "notes": ["The calculation keeps the crystal's symmetry, so it could miss a gap that needs orbitals or charges to order, or atoms to pair.", "The remaining notes are on the crystal's structure and ground state.", "Without a U, r²SCAN can turn an insulating sulfide or selenide with moments into a metal, as r²SCAN did GaV₄S₈ in our tests, though most such metals had no gap in HSE06 either."], "caution": "Some of these results are doubtful; see the notes after them.", "structure": {"cell": {"a": 7.161, "c": 17.447}, "sites": [["Ni", "3a", 0, 0, 0], ["Ni", "6c", 0, 0, 0.3754], ["Rh", "9d", 0.5, 0, 0.5], ["Se", "6c", 0, 0, 0.244], ["Se", "18h", 0.1576, 0.8424, 0.0834]], "relaxed_in": "r²SCAN", "starting_structure": "a guess, made by putting other elements into another crystal's structure, and relaxing or resizing it with learned potentials"}, "values": {"band_gap_eV": 0.0, "sizes_of_the_largest_moments_within_atomic_spheres_μB": {"Ni": 1.25}}, "ground_state": {"method": "r²SCAN", "program": "dft", "energy_above_hull_meV_per_atom": 0, "band_gap_eV": 0.0, "magnetic_order": "antiferromagnetic", "kind_of_order_is_decided_in_this_method": false}, "notes_on_the_results": {"notes": ["The moments change markedly in HSE06: one on Ni is 1.22 μB, against 0.26 μB in r²SCAN.", "The remaining notes are on the crystal's structure and ground state.", "The magnetic order is undecided, since the lowest states are too close to rank with confidence. Only some starts reach its moments, and DFT often gives such a metal moments that the real one lacks, so this one's may not be real."]}, "run_times": {"this_property": ["HSE06 single point with band energies, 2 runs (28 atoms, 25 k-points, bands at 9 k-points, spin-polarised): 1.9 to 3.5 min each on 32 vCPUs.", "PBEsol+U single point, 6 runs (28 atoms, 4 k-points, spin-polarised): 18 to 34 s each on 4 vCPUs (Intel Xeon), summing to 2.9 min.", "PBEsol+U search for the lowest filling of the orbitals (28 atoms, 4 k-points, spin-polarised, light settings): 95 s on 4 vCPUs (Intel Xeon).", "Together these used 3.2 vCPU-hours."]}}